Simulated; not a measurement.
{"material": "amorphous Si₃N₄", "defect": "S in place of Si", "method": "These results are calculated by density functional theory, in the hybrid HSE06 unless a key names another functional. The film is modelled by 6 periodic cells, with no surface, which were chosen from 32 for a low energy, a wide gap and few dangling bonds. First learned NEP potentials quenched them from the melt at about 20 K/ps and a chosen density, with springs against gas molecules, and the learned PET-MAD-S 1.6 annealed those. r²SCAN then aged each by keeping whichever of over 100 local disturbances lowered it, and r²SCAN+rVV10 relaxed it to zero stress. Plain r²SCAN then relaxed its atoms once more. Each site is a random Si atom of a cell. The film only relaxes about the defect, and isn't melted or annealed with it, so an impurity that was there during growth may be bonded otherwise. Our plane-wave PAW DFT code relaxed each charge at fixed volume and spin, first in r²SCAN (500 eV) from distorted starts and from the neighbouring charges' structures, and then in HSE06 (450 eV) from the best of those, at Γ. Spin–orbit coupling and zero-point motion are left out. Charged cells have Kumagai and Oba's correction, and vertical levels that of Gake et al., both in our own code, with the film's dielectric constants from perturbation theory in r²SCAN, at Γ in one to three of its cells.", "known_error": "In our tests, mostly on vacancies, H and main-group guests in oxides and nitrides, a site's thermodynamic level in HSE06 moved by 0.05 eV in VASP at the same structures (root mean square), by 0.2 in a cell four times as large, and by 0.2 with 60% more starts, which moved a mean of six sites by 0.1. Most hardly moved, and a few by 1 eV or more. Those starts moved HSE06's vertical levels by 0.4 eV, and formation energies in both HSE06 and r²SCAN by 0.2, apart from two sites in Si₃N₄. Where we compared them, HSE06's gaps of such cells lay from about 1.5 eV under measured ones (SiO₂ and AlN) to about 1 over (Nb₂O₅), so whether a level near an edge is in a real film's gap isn't settled.", "check_against_measurements": "We found no measured level of an identified defect in an amorphous nitride. In HSE06, eleven vertical levels in amorphous oxides were 0.9 eV from measured absorption, photoemission and detrapping energies (root mean square), which misses our bar of 0.6, though an absorption also has the attraction that these leave out. The error in a change was 1.2 eV, against 2.1 for predicting none. HSE06's thermodynamic levels in two silicate glasses failed against redox potentials in melts: under 80% of pairs were in order, and changes were worse than predicting none. A melt compensates each charge and these cells don't, and the errors follow the defect's charge, by about 1 eV for each unit.", "definitions": "A level is the Fermi level at which two relaxed charges are equal in energy, whatever barrier lies between them. A vertical level keeps the atoms of its first charge, and has no attraction between electron and hole. Each method's edges are its own highest filled and lowest empty levels of the same cell with nothing added. They can be tail states, and they and the film's own traps can lie on the miscoordinated atoms that a fast quench leaves. U is the level at which a charge gains an electron less that at which it loses one. It is given only at sites where every carrier is on or beside the defect, and the spin on the S changes in both steps with no bond between anions made or broken, so its mean needn't be the difference of the mean levels. A carrier counts as spread if under about half of it lies in a sphere of 15 atoms' volume. So small a cell can't hold a shallow, hydrogen-like state. A state with no unpaired electron is spin-restricted. Each method has its own state of each charge, which is the lowest that it found, except that one with a spread carrier has to be 0.7 eV lower to count, and one with a carrier trapped elsewhere 0.5 eV. Charges that weren't tried can be lower, as the film itself can trap further carriers. A bond is any contact within 0.45 Å of the covalent radii's sum that no third atom bridges at over 80°. Formation energies have the Fermi level at the method's own valence edge, and exchange atoms with orthorhombic S₈ and Si. They leave out what the glass itself gained, where undoing the defect shows a gain. If the S held all the change, its formal valence would be the charge plus 4. An atom's spin or share is that in its Voronoi cell.", "charges_tried": ["+2", "+1", "0", "−1"], "site": "1 of 6", "place_angstrom": [5.56, 1.5, 6.33], "bonds_of_the_Si_that_was_there_in_r2scan": "N at 1.73, N at 1.73, N at 1.73, N at 1.77 Å", "the_host_cells_atoms_by_number_of_bonds_in_r2scan": {"N": {"2": 2, "3": 59, "4": 3}, "Si": {"4": 47, "5": 1}}, "structure_before_relaxing_made_from_the_r2scan_host": {"lattice_angstrom": [[10.575, -0.064, 0.261], [-0.064, 10.598, 0.263], [0.263, 0.264, 11.013]], "positions_angstrom": {"N1": [5.86, 10.84, 11.1], "N2": [1.04, 10.21, 10.11], "N3": [1.37, 6.85, 0.72], "N4": [6.43, 2.37, 1.78], "N5": [6.8, 9.66, 8.43], "N6": [8.39, 6.2, 10.45], "N7": [9.11, 1.7, 3.11], "N8": [3.41, 5.21, 10.64], "N9": [2.42, 2.71, 6.55], "N10": [6.67, 8.37, 11.04], "N11": [2.14, 8.82, 8.37], "N12": [4.31, 4.57, 7.54], "N13": [10.57, 7.93, 3.21], "N14": [2.46, 6.14, 8.75], "N15": [5.8, 4.85, 0.33], "N16": [7.61, 4.13, 3.67], "N17": [10.26, 10.36, 1.89], "N18": [6.0, 1.8, 7.98], "N19": [4.03, 0.7, 6.29], "N20": [7.78, 2.88, 6.27], "N21": [1.61, 2.52, 3.01], "N22": [7.38, 2.46, 10.07], "N23": [0.66, 5.0, 5.82], "N24": [8.38, 9.47, 3.97], "N25": [6.26, 0.21, 5.34], "N26": [8.85, 6.24, 7.53], "N27": [10.48, 2.3, 5.57], "N28": [8.78, 1.52, 8.12], "N29": [8.35, 6.68, 4.36], "N30": [3.2, 0.76, 8.81], "N31": [2.04, 1.33, 0.42], "N32": [7.31, 10.53, 1.84], "N33": [10.16, 8.44, 5.83], "N34": [1.06, 0.19, 6.83], "N35": [1.49, 5.61, 3.24], "N36": [4.04, 6.52, 1.69], "N37": [0.43, 5.0, 10.42], "N38": [5.37, 7.15, 4.33], "N39": [10.44, 2.09, 10.45], "N40": [3.53, 3.65, 1.97], "N41": [6.86, 6.54, 2.11], "N42": [10.54, 3.8, 8.13], "N43": [7.3, 8.27, 6.18], "N44": [0.49, 6.99, 7.58], "N45": [6.46, 5.39, 5.93], "N46": [9.54, 5.72, 2.01], "N47": [3.12, 4.54, 4.73], "N48": [3.68, 8.89, 10.78], "N49": [2.29, 3.32, 9.22], "N50": [8.63, 10.54, 10.34], "N51": [7.07, 4.43, 8.45], "N52": [9.64, 9.11, 8.41], "N53": [4.94, 8.86, 2.1], "N54": [4.69, 2.59, 10.42], "N55": [8.99, 0.14, 5.95], "N56": [4.15, 0.78, 2.23], "N57": [5.3, 2.98, 5.49], "N58": [2.66, 7.0, 5.89], "N59": [3.76, 9.32, 4.57], "N60": [6.28, 6.78, 8.38], "N61": [2.3, 9.06, 2.24], "N62": [4.75, 8.52, 6.75], "N63": [8.3, 3.71, 0.99], "N64": [0.56, 10.64, 4.13], "Si65": [5.8, 1.62, 9.67], "Si66": [0.72, 9.53, 2.73], "Si67": [7.63, 9.87, 5.49], "Si68": [2.42, 4.09, 3.21], "Si69": [3.72, 9.75, 2.94], "Si70": [4.95, 8.96, 0.35], "Si71": [2.12, 7.3, 7.59], "Si72": [2.7, 9.78, 9.67], "Si73": [0.77, 0.85, 11.01], "Si74": [4.17, 4.9, 0.93], "Si75": [7.39, 2.81, 8.03], "Si76": [10.58, 10.13, 5.98], "Si77": [6.89, 6.89, 5.23], "Si78": [8.92, 1.62, 9.87], "Si79": [9.34, 8.07, 4.35], "Si80": [0.84, 3.38, 6.35], "Si81": [9.26, 5.02, 0.46], "Si82": [5.87, 5.29, 7.54], "Si83": [10.4, 5.42, 7.49], "Si84": [5.35, 7.23, 2.63], "Si85": [7.79, 5.95, 8.82], "Si86": [7.97, 2.89, 2.5], "Si87": [0.63, 3.56, 9.45], "Si88": [6.81, 3.87, 5.22], "Si89": [6.26, 8.34, 7.6], "Si90": [1.91, 5.74, 4.95], "Si91": [9.7, 7.76, 7.34], "Si92": [8.32, 10.19, 8.65], "Si93": [6.71, 3.36, 0.37], "Si94": [8.81, 0.06, 2.5], "Si95": [3.34, 4.7, 8.97], "Si96": [7.46, 9.94, 11.36], "Si97": [8.1, 5.7, 3.0], "Si98": [3.16, 2.06, 9.98], "Si99": [0.45, 6.52, 2.19], "Si100": [6.74, 6.39, 0.4], "Si101": [1.89, 6.0, 10.43], "Si102": [9.05, 1.78, 6.37], "Si103": [2.88, 2.01, 1.82], "Si104": [3.81, 3.69, 6.05], "Si105": [0.2, 1.76, 3.68], "Si106": [4.66, 10.0, 5.84], "Si107": [2.61, 1.06, 7.12], "Si108": [0.65, 9.73, 8.48], "Si109": [2.79, 7.73, 1.17], "Si110": [4.08, 7.78, 5.33], "Si111": [5.81, 0.81, 1.54], "S112": [5.56, 1.5, 6.33]}}, "gap_in_hse06_ev": 4.44, "gap_in_r2scan_ev": 3.48, "levels": [{"charges": "+2/+1", "above_valence_edge_in_hse06_ev": 0.88, "below_conduction_edge_in_hse06_ev": 3.56, "above_valence_edge_in_r2scan_ev": 0.07}, {"charges": "+1/0", "above_valence_edge_in_hse06_ev": 0.26, "below_conduction_edge_in_hse06_ev": 4.17, "above_valence_edge_in_r2scan_ev": -0.36}, {"charges": "0/−1", "above_valence_edge_in_hse06_ev": 3.19, "below_conduction_edge_in_hse06_ev": 1.25, "above_valence_edge_in_r2scan_ev": 2.33}, {"charges": "+2/0", "above_valence_edge_in_hse06_ev": 0.57, "below_conduction_edge_in_hse06_ev": 3.86, "above_valence_edge_in_r2scan_ev": -0.15}], "vertical_levels": [{"from_charge": "+2", "to_charge": "+1", "above_valence_edge_in_hse06_ev": 3.2, "below_conduction_edge_in_hse06_ev": 1.24}, {"from_charge": "+1", "to_charge": "0", "above_valence_edge_in_hse06_ev": 1.76, "below_conduction_edge_in_hse06_ev": 2.67}, {"from_charge": "−1", "to_charge": "0", "above_valence_edge_in_hse06_ev": 0.7, "below_conduction_edge_in_hse06_ev": 3.74}], "u_by_charge_in_hse06_ev": {"+1": -0.62, "0": 2.92}, "states_in_hse06": [{"charge": "+2", "unpaired_electrons": 0, "lowest_of_the_charges_tried_at_fermi_levels": "below 0.57 eV", "formation_energy_in_r2scan_ev": 5.7, "correction_included_in_hse06_ev": 0.89, "bonds_of_the_added_S": "N at 1.58, N at 1.58, N at 1.59, N at 1.66 Å", "other_minima": [{"uncorrected_energy_over_this_in_hse06_ev": 0.91, "unpaired_electrons": 2, "carriers": "some trapped elsewhere in the film"}], "unpaired_electrons_tried_in_either_method": [0, 2], "starts": {"HSE06": 2, "r²SCAN": 15}, "largest_force_ev_per_angstrom": 0.01, "relaxed_positions_of_atoms_that_moved_over_0.15_angstrom": {"N25": [6.24, 0.33, 5.46]}}, {"charge": "+1", "unpaired_electrons": 1, "carriers": "on or beside the defect", "formation_energy_in_r2scan_ev": 5.77, "correction_included_in_hse06_ev": 0.23, "bonds_of_the_added_S": "N at 1.61, N at 1.63, N at 1.63 Å", "atoms_with_most_spin": [{"atom": "N25", "spin": 0.53, "from_the_added_atom_angstrom": 2.3, "bonds": "Si at 1.71, Si at 1.71 Å"}, {"atom": "S112", "spin": 0.19}, {"atom": "N18", "spin": 0.11, "from_the_added_atom_angstrom": 1.6, "bonds": "S at 1.63, Si at 1.76, Si at 1.77 Å"}], "unpaired_electrons_tried_in_either_method": [1], "starts": {"HSE06": 2, "r²SCAN": 20}, "largest_force_ev_per_angstrom": 0.014, "relaxed_positions_of_atoms_that_moved_over_0.15_angstrom": {"N5": [6.77, 9.77, 8.34], "N18": [5.89, 1.97, 8.01], "N19": [4.21, 0.76, 6.35], "N25": [6.28, 0.07, 4.86]}}, {"charge": "0", "unpaired_electrons": 0, "carriers": "on or beside the defect", "lowest_of_the_charges_tried_at_fermi_levels": "above 0.57 eV and below 3.19 eV", "formation_energy_in_r2scan_ev": 5.41, "bonds_of_the_added_S": "N at 1.63, N at 1.64, N at 1.67 Å", "unpaired_electrons_tried_in_either_method": [0, 2], "starts": {"HSE06": 1, "r²SCAN": 22}, "largest_force_ev_per_angstrom": 0.016, "relaxed_positions_of_atoms_that_moved_over_0.15_angstrom": {"N1": [5.84, 10.68, 10.82], "N4": [6.49, 2.34, 2.06], "N5": [6.81, 9.8, 8.25], "N18": [5.87, 2.0, 8.06], "N19": [4.24, 0.79, 6.27], "N20": [7.84, 3.01, 6.39], "N24": [8.55, 9.44, 3.83], "N25": [6.21, 0.06, 4.24], "N43": [7.3, 8.38, 6.03], "N55": [8.9, 0.22, 5.8], "N57": [5.35, 3.0, 5.66], "N59": [3.6, 9.38, 4.51], "N60": [6.29, 6.9, 8.28], "N62": [4.82, 8.74, 6.57], "Si67": [7.62, 9.9, 5.17], "Si89": [6.28, 8.47, 7.46], "Si93": [6.66, 3.27, 0.54], "Si106": [4.76, 10.14, 5.5], "Si111": [5.98, 0.75, 2.51], "S112": [5.64, 1.59, 6.51]}}, {"charge": "−1", "unpaired_electrons": 1, "carriers": "on or beside the defect", "lowest_of_the_charges_tried_at_fermi_levels": "above 3.19 eV", "formation_energy_in_r2scan_ev": 7.74, "correction_included_in_hse06_ev": 0.16, "bonds_of_the_added_S": "N at 1.66, N at 1.69 Å", "atoms_with_most_spin": [{"atom": "N19", "spin": 0.45, "from_the_added_atom_angstrom": 2.3, "bonds": "Si at 1.65, Si at 1.67 Å"}, {"atom": "S112", "spin": 0.36}], "other_minima": [{"uncorrected_energy_over_this_in_hse06_ev": 0.17, "unpaired_electrons": 1}], "unpaired_electrons_tried_in_either_method": [1], "starts": {"HSE06": 2, "r²SCAN": 28}, "largest_force_ev_per_angstrom": 0.035, "relaxed_positions_of_atoms_that_moved_over_0.15_angstrom": {"N1": [5.88, 10.66, 10.85], "N4": [6.52, 2.36, 2.11], "N5": [6.78, 9.78, 8.3], "N16": [7.73, 4.14, 3.83], "N18": [5.93, 2.06, 8.24], "N19": [3.71, 0.75, 5.76], "N20": [7.88, 3.05, 6.46], "N21": [1.36, 2.7, 3.06], "N22": [7.39, 2.47, 10.26], "N24": [8.53, 9.43, 3.85], "N25": [6.18, 0.07, 4.26], "N30": [3.25, 0.73, 8.62], "N31": [2.11, 1.24, 0.32], "N43": [7.28, 8.37, 6.05], "N51": [7.01, 4.54, 8.54], "N54": [4.57, 2.41, 10.66], "N55": [8.83, 0.2, 5.85], "N56": [4.31, 0.73, 2.22], "N57": [5.38, 2.95, 5.75], "N59": [3.64, 9.26, 4.39], "N60": [6.27, 6.91, 8.29], "N61": [2.28, 9.12, 2.06], "N62": [4.79, 8.78, 6.56], "N63": [8.34, 3.73, 1.15], "Si65": [5.84, 1.58, 9.9], "Si67": [7.57, 9.89, 5.19], "Si69": [3.71, 9.71, 2.78], "Si75": [7.41, 2.94, 8.17], "Si86": [8.07, 2.91, 2.68], "Si88": [6.9, 3.91, 5.36], "Si89": [6.24, 8.49, 7.46], "Si93": [6.76, 3.3, 0.63], "Si98": [3.1, 1.98, 9.82], "Si103": [3.47, 1.95, 1.25], "Si106": [4.64, 10.17, 5.44], "Si107": [2.56, 1.02, 6.93], "Si111": [6.05, 0.74, 2.55], "S112": [5.61, 1.56, 6.69]}}]}